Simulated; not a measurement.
{"formula": "Y4Rh", "space_group": "I4_1/amd", "property": "plasma frequency and Fermi velocity", "method": {"name": "r²SCAN", "program": "The DFT code and BoltzTraP2 26.3.1", "known_error": "In our tests on 28 metals, its plasma frequencies missed the measured ones by 13% in the median and were mostly too high, most of all in the magnets Fe and FeSn, at 1.7 and 2.6 times the measured."}, "notes": ["BoltzTraP2 interpolated the bands from 453 irreducible k-points. The sums over the Fermi surface are at 300 K, without spin–orbit coupling. The plasma frequency is Drude's, unscreened. All electrons are taken to have one mean free path λ, which isn't calculated. Correlations that make electrons heavier are left out.", "These are the figures of the magnetic order that is given, and can change much with that order."], "caution": "The crystal's structure or ground state is in some doubt; see the notes after the results.", "values": {"plasma_frequency_eV": 1.88, "rms_fermi_velocity_1e5_m_per_s": 2.08, "resistivity_times_mean_free_path_1e-16_ohm_m2": 31.0, "lowest_plasma_frequency_eV": 1.74, "highest_plasma_frequency_eV": 1.95, "resistivity_times_mean_free_path_along_best_axis_1e-16_ohm_m2": 28.1, "resistivity_times_mean_free_path_along_worst_axis_1e-16_ohm_m2": 39.1, "spin_polarisation_of_current_percent": 2}, "structure": {"origin_choice": 2, "cell": {"a": 8.553, "c": 8.191}, "sites": [["Y", "16h", 0, 0.0497, 0.2092], ["Rh", "4a", 0, 0.75, 0.125]], "relaxed_in": "r²SCAN", "starting_structure": "a calculated one from the Alexandria database"}, "ground_state": {"method": "r²SCAN", "program": "dft", "energy_above_hull_meV_per_atom": 39, "magnetic_order": "ferromagnetic", "kind_of_order_is_decided_in_this_method": false}, "notes_on_the_results": {"notes": ["The plasma frequency is 1.95 eV in the ab plane and 1.74 along c, with a root mean square of 1.88.", "The resistivity times λ is 28.1 × 10⁻¹⁶ Ω m² in the ab plane and 39.1 along c, with a harmonic mean of 31.0.", "The mean plasma frequency is 1.34 eV for the majority spin and 1.32 eV for the minority spin, which add in squares. In these sums the two spins have 0.49 and 0.45 states per eV and atom, with root-mean-square velocities of 2.05 and 2.11 × 10⁵ m/s. With one relaxation time, the current's spin polarisation is 2%, in favour of the majority spin.", "The remaining notes are on the crystal's structure and ground state.", "The crystal's relaxation began in space group I-42d with 10 atoms in the primitive cell, and ended within 0.03 Å of the higher symmetry of space group I4_1/amd.", "Another structure of this formula, one built by analogy with a form of Nd₄Rh, in space group Pm, lies 13 meV per atom below the crystal.", "The magnetic order is undecided, since a rougher run with opposed spins, which are slight within the atomic spheres, ended near or below parallel spins and wasn't followed up. DFT often gives a metal weak moments that the real one lacks, so this one's may not be real."]}, "run_times": {"this_property": ["r²SCAN single point with band energies, 7 runs (10 atoms, 7×7×7 k-mesh, spin-polarised): from 21 s (bands at 36 k-points) to 72 s (bands at 180 k-points) on 16 vCPUs, summing to 5.5 min.", "BoltzTraP2, band interpolation and Boltzmann transport, 4 runs (10 atoms, 16 bands): from 6 s (36 irreducible k-points) to 7 s (453 irreducible k-points) on 4 vCPUs (AMD EPYC), summing to 25 s.", "Together these used 90 vCPU-minutes."]}}